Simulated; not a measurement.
{"formula": "Ca2RhIr3Sb4", "space_group": "P-4m2", "property": "magnetic ground state among collinear orders", "method": {"name": "r²SCAN", "program": "dft", "known_error": "On metals with no moment on V to Ni or in an f shell in our tests, it told rightly whether a magnet has a net moment or is an antiferromagnet in 4 of 7, gave moments to 7 of 18 that have no magnetic order, and made weak magnets' moments several times too large. Its competing phases and elements may have used any of our builds. Put on one zero, their energies agreed within 0.13 meV per atom in nine of ten, but about one magnetic run in fifty ended in another state."}, "notes": ["The moments are spins alone, and a site's is that within a sphere whose radius is about 0.4 of its atom's shortest bond.", "A label such as Ir1 counts that element's sites, in the structure's order.", "The values with spin–orbit coupling rest on a further run, with no atom moved and the spins started along c. All the others leave it out.", "The polarisation is averaged over about 0.1 eV."], "caution": "Some of these results are doubtful; see the notes after them.", "values": {"magnetic_order": "ferromagnetic", "kind_of_order_is_decided_in_this_method": false, "net_moment_μB_per_formula_unit": 0.44, "magnetisation_T": 0.024, "site_moments_μB": {"Rh": 0.27, "Ir1": 0.17}, "spin_polarisation_at_fermi_level_percent": 14, "with_spin_orbit": {"sizes_of_spin_moments_μB": {"Rh": 0.22, "Ir": {"from": 0.01, "to": 0.14}}, "net_spin_moment_μB_per_formula_unit": 0.35}, "without_it_on_the_same_k_points": {"sizes_of_spin_moments_μB": {"Rh": 0.24, "Ir": {"from": 0.01, "to": 0.16}}, "net_spin_moment_μB_per_formula_unit": 0.39}, "list_of_orders": [{"order": "parallel spins (0.1 μB on Ir)", "energy_meV_per_magnetic_atom": 0}, {"order": "spins opposed in none of the Rh–Rh pairs at 4.48 Å and all at 10.64 Å", "energy_meV_per_magnetic_atom": 0.5}, {"order": "spins opposed in all of the Rh–Rh pairs at 4.48 Å and all at 10.64 Å (no moment on Ir)", "energy_meV_per_magnetic_atom": 1.6}, {"order": "spins opposed in all of the Rh–Rh pairs at 4.48 Å and none at 10.64 Å (no moment on Ir)", "energy_meV_per_magnetic_atom": 2.0}]}, "structure": {"cell": {"a": 4.489, "c": 10.615}, "sites": [["Ca", "2g", 0, 0.5, 0.2459], ["Rh", "1a", 0, 0, 0], ["Ir", "1b", 0.5, 0.5, 0], ["Ir", "2g", 0, 0.5, 0.6258], ["Sb", "1c", 0.5, 0.5, 0.5], ["Sb", "1d", 0, 0, 0.5], ["Sb", "2g", 0, 0.5, 0.8686]], "relaxed_in": "r²SCAN", "starting_structure": "a calculated one from the Alexandria database"}, "ground_state": {"method": "r²SCAN", "program": "dft", "energy_above_hull_meV_per_atom": 60}, "notes_on_the_results": {"notes": ["By their coarse meshes of k-points, the list's energies can be several meV off.", "The magnetic order is undecided, since the lowest states are too close to rank with confidence. One of them has opposed spins and no net moment, and the values are for another. DFT often gives a metal weak moments that the real one lacks, so this one's may not be real.", "This is the lowest state found from seven collinear starts. The list's distances and energies, per magnetic atom, are from rougher runs with fewer k-points, on the structure relaxed from parallel spins. With the two compared states relaxed and with the full k-points, the best other state lies 0.9 meV per magnetic atom higher. The list leaves out the state without moments, which lies at +5.0. The atoms that count as magnetic here are all of the Rh and 1/3 of the Ir."]}}